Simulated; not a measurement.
{"formula": "VWAs4", "space_group": "Cm", "property": "magnetic ordering temperature, exchange couplings and magnons", "method": {"name": "r²SCAN linear response, with a classical Monte Carlo", "program": "The DFT code and UppASD 6.0.2"}, "notes": ["The spins are turned slightly, with all the electrons free to relax, and the energy is mapped on E = −Σ J e·e over pairs of unit vectors, so a positive J favours parallel spins.", "The Curie–Weiss temperature is much rougher than an ordering temperature, and can have the wrong sign where couplings compete.", "A coupling's neighbours are the number of such pairs that an atom of its first site has, on average.", "The values leave out spin–orbit coupling.", "The remaining notes are on the crystal's structure and ground state.", "r²SCAN can give a metal moments that are too large, or that the real one lacks, and can choose the wrong order."], "caution": "Some of these results are doubtful; see the notes after them.", "structure": {"cell": {"a": 9.1, "b": 3.322, "c": 7.589, "beta": 119.79}, "sites": [["V", "2a", 0, 0, 0], ["W", "2a", 0.3124, 0, 0.3978], ["As", "2a", 0.0139, 0, 0.6723], ["As", "2a", 0.3042, 0, 0.7362], ["As", "2a", 0.5589, 0, 0.3007], ["As", "2a", 0.7516, 0, 0.0934]], "relaxed_in": "r²SCAN", "starting_structure": "a calculated one from the Open Quantum Materials Database"}, "values": {"curie_temperature_K": 113, "mean_field_temperature_K": 150, "curie_weiss_temperature_K": 150, "model_keeps_the_order": true, "magnon_bandwidth_meV": 159, "spin_wave_stiffness_meV_Å2": 500, "exchange_stiffness_pJ_per_m": 1.5, "mean_spins_with_what_they_induce_μB": {"V": 0.73}, "chief_couplings": [{"pair": "V–V", "distance_Å": 3.32, "neighbours": 2, "J_meV": 9.8}, {"pair": "V–V", "distance_Å": 4.84, "neighbours": 4, "J_meV": -0.28}, {"pair": "V–V", "distance_Å": 6.64, "neighbours": 2, "J_meV": 1.5}, {"pair": "V–V", "distance_Å": 6.75, "neighbours": 4, "J_meV": 0.48}, {"pair": "V–V", "distance_Å": 6.84, "neighbours": 4, "J_meV": 1.0}, {"pair": "V–V", "distance_Å": 8.29, "neighbours": 4, "J_meV": 1.3}, {"pair": "V–V", "distance_Å": 8.29, "neighbours": 4, "J_meV": 0.7}, {"pair": "V–V", "distance_Å": 8.47, "neighbours": 2, "J_meV": 0.6}]}, "ground_state": {"method": "r²SCAN", "program": "dft", "energy_above_hull_meV_per_atom": 0, "magnetic_order": "ferromagnetic"}, "notes_on_the_results": {"notes": ["In this calculation it is a metal. The moment on W (0.14 μB) counts as induced, and not as a spin. Induced moments are by Hirshfeld's partitioning.", "All of one atom's couplings add up to: V +38.7 meV. The model fades them out between 12 and 24 Å, and each sum is of the faded ones, though the chief couplings are given whole.", "In the model this order is stable against every small turn, so no spiral, canting or other order lies lower.", "Moments this small change their size as they turn, which the model leaves out, so the temperatures may be wrong by a factor of two or more.", "The magnons are from linear spin-wave theory without anisotropy. Their stiffness is the geometric mean of three principal values that run from 170 to 900 meV Å². The higher magnons would be broadened by the electrons' spin flips. The model holds these small moments at a fixed size, so its magnons may be far off.", "The response is on a k-mesh of 1,080 points, with a smearing of 0.1 eV.", "A metal's distant couplings converge slowly. In our test on 142 metals of up to 16 atoms, by the force theorem, a k-mesh 1.5 times as fine, with the couplings faded out by 36 Å, changed the mean-field temperature by a median 1%. It changed those stiffnesses and magnon speeds that we would give as values by a median 3%, and one in ten by over 14%, and it reversed the order's stability against small turns in 9 of the metals."]}, "run_times": {"this_property": ["r²SCAN single point (6 atoms, 160 k-points, spin-polarised, light settings): 13 s on 4 vCPUs (AMD EPYC).", "r²SCAN single point with exchange couplings (6 atoms, 1,080 k-points, spin-polarised): 9.7 min on 8 vCPUs (Intel Xeon).", "UppASD, classical Heisenberg Monte Carlo temperature scan with the model's ground state and spin waves (1 spin and 296 couplings per cell, supercells of some thousands of spins): 5.3 min on 2 vCPUs (AMD EPYC).", "Together these used 89 vCPU-minutes."]}}